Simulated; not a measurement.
{"formula": "Ti8C3N4", "space_group": "C2/m", "property": "orbital make-up of the electronic states", "method": {"name": "r²SCAN, with Löwdin's projections of the states", "program": "our DFT code", "known_error": "In our tests on 61 crystals, our DFT code and VASP agreed within 0.05 eV on a centre and 1 point on a share nine times in ten, but another choice of orbitals often changes a share by 10 to 60% of itself, and typically moves a centre by 0.1 eV, or by 0.3 for an early metal's d and 0.7 for a metal's p."}, "notes": ["Our DFT code projects the states on free atoms' orbitals, made orthogonal by Löwdin's method, and our own script averages over energy, so counts and shares are approximate.", "A shell's centre is the mean energy of the middle 80% of its filled states, over all its element's atoms, and its marks are the means around their 10% and 90% points. Its count includes its share of the bonds, so a formally empty shell has one too.", "What a shell has below the lowest energy that is counted, as in the 2s bands of N, O and F, is left out, so its count can be short.", "Energies are from the Fermi level, and states are counted down to −12 eV. A shell may have gaps between its marks, so its centre is a mean and needn't be a level. Weight in a distant band can pull a mark far out, and the centre too.", "Densities of states are of both spins, and are converged to about 5%, except beside narrow peaks and in dips. Those at the Fermi level are averaged over about 0.1 eV, so beside a steep edge they take in its tail.", "The rest of the states lies in shells that aren't named, such as most elements' outer s, or in no orbital, as between the atoms. Most metals' empty p shells aren't projected on, so their neighbours' counts and shares take in part of that weight."], "values": {"filled_shells": {"Ti 3d": {"electrons_per_atom": 2.6, "centre_eV": -3.47, "lower_mark_eV": -6.9, "upper_mark_eV": -0.6}, "C 2p": {"electrons_per_atom": 3.4, "centre_eV": -3.74, "lower_mark_eV": -5.7, "upper_mark_eV": -2.0}, "N 2p": {"electrons_per_atom": 4.2, "centre_eV": -5.34, "lower_mark_eV": -6.7, "upper_mark_eV": -3.5}}, "states_at_the_fermi_level_per_eV_per_atom": 0.26, "mean_states_per_eV_per_atom_in_ranges_from_the_fermi_level": {"−1.5 to 0 eV": 0.26, "−0.3 to 0 eV": 0.24, "0 to 0.3 eV": 0.35, "0 to 1.5 eV": 0.54}, "shares_at_the_fermi_level_percent": {"Ti 3d": 86, "C 2p": 7, "N 2p": 6, "the rest": 2}, "states_at_the_fermi_level_per_eV_per_atom_of_its_element": {"Ti 3d": 0.42, "C 2p": 0.089, "N 2p": 0.055}}, "structure": {"cell": {"a": 8.531, "b": 8.537, "c": 6.026, "beta": 134.93}, "sites": [["Ti", "4g", 0, 0.2479, 0], ["Ti", "4h", 0, 0.2576, 0.5], ["Ti", "4i", 0.2574, 0, 0.4991], ["Ti", "4i", 0.2585, 0, 0.0147], ["C", "2a", 0, 0, 0], ["C", "4e", 0.25, 0.25, 0], ["N", "2b", 0, 0.5, 0], ["N", "2d", 0, 0.5, 0.5], ["N", "4f", 0.25, 0.25, 0.5]], "relaxed_in": "r²SCAN", "starting_structure": "a calculated one from the Alexandria database"}, "ground_state": {"method": "r²SCAN", "program": "our DFT code", "energy_above_hull_meV_per_atom": 26, "magnetic_order": "none"}, "notes_on_the_results": {"notes": ["Within 1.5 eV of the Fermi level the density of states, per eV and atom and averaged over about 0.1 eV, is highest (0.78) at +1.30 eV. Within 1.5 eV of the Fermi level it is lowest (0.16) at −0.90 eV."]}, "run_times": {"this_property": ["Our DFT code, r²SCAN single point with density of states (15 atoms, 392 k-points, 2,535-point k-mesh for the density of states): 54 s on 16 vCPUs (AMD EPYC)."]}}